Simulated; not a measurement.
{"formula": "Y2MgCoO6", "space_group": "P2_1/c", "property": "band gap", "method": {"name": "HSE06, without phonons or spin–orbit coupling", "program": "dft", "known_error": "In our tests on 44 magnetic insulators of 3d metals, HSE06 missed the measured gap, mostly an edge of absorption, by 0.7 eV on average, and was usually too wide."}, "notes": ["Whether the gap is direct is judged in the zone of the magnetic cell, which is twice as large as the crystal's primitive cell and folds its bands.", "Excitations within a partly filled d shell can absorb light far below this gap.", "The remaining notes are on the crystal's structure and ground state.", "r²SCAN+U can choose the wrong magnetic order, or give one to a crystal that really has none."], "values": {"band_gap_eV": 2.87, "gap_type": "direct", "least_direct_gap_eV": 2.87, "sizes_of_the_largest_moments_within_atomic_spheres_μB": {"Co": 0.99}}, "structure": {"cell": {"a": 5.219, "b": 5.494, "c": 9.104, "beta": 124.88}, "sites": [["Y", "4e", 0.2659, 0.0667, 0.7488], ["Mg", "2a", 0, 0, 0], ["Co", "2d", 0.5, 0, 0.5], ["O", "4e", 0.1617, 0.0318, 0.2608], ["O", "4e", 0.2563, 0.6892, 0.0491], ["O", "4e", 0.3693, 0.2108, 0.054]], "relaxed_in": "r²SCAN+U (U = 2.3 eV on Co)", "starting_structure": "a calculated one from the Alexandria database"}, "ground_state": {"method": "r²SCAN+U", "program": "dft", "energy_above_hull_meV_per_atom": 16, "band_gap_eV": 1.76, "magnetic_order": "antiferromagnetic"}, "run_times": {"this_property": ["HSE06 single point with band energies (40 atoms, 16 k-points, bands at 1 k-point, spin-polarised): 2.8 min on 16 vCPUs (AMD EPYC)."]}}